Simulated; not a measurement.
{"material": "R-3m As(0001) on Fm-3m TaC(100)", "family": "joints between two conductors", "design": {"substrate": "TaC", "film": "As", "fit": 1}, "method": "One abrupt interface between two stoichiometric slabs in vacuum, at 0 K, with the film strained to the substrate. Indices are on the axes of each space group's standard setting. Each crystal was relaxed beforehand in r²SCAN+rVV10 in VASP. The learned potential PET-MAD ranked its faces and endings, and with D3 chose the arrangement, and but for magnetic metals and some other magnets set the film's thinning and inner displacements and each slab's far face, which DFT holds as they are. r²SCAN+rVV10 in our DFT code (PAW, 480 eV, dipole correction) relaxed up to 6 Å on each side of the interface, and the same atoms of each slab alone, for up to three pairs of endings. The values are those of the pair with the highest work of separation less the cost of its two cuts, which is the potential's less what the bare slabs gain in DFT.", "check_against_measurements": {"summary": "The works were compared with published values for 30 pairs. The 6 pairs of solid elements, whose values rest on estimated surface energies, were 0.27 J/m² off (root mean square), but the 24 of a metal on a carbide, nitride or boride, mostly measured as liquid drops and then raised by 28% (the median by which the solid metals' calculated surface energies exceed their liquids' measured surface tensions), were 1.3 J/m² too high on average, and their differences hardly beat predicting none (1.15 against 1.26 J/m²). The work functions of 41 faces, nearly all of elements, were 0.31 eV off, and 0.11 eV too low on average. Works between other compounds, and the distance, are unchecked. About a fifth of the library was added after this comparison: most of its magnets, ordered alloys and semimetals, every crystal of over 24 atoms, and those with Pr, Nd or a noble gas.", "properties": {"work of separation": {"bar": "missed, with an error in a change of 1.18 J/m², against a bar of 0.45 and 1.44 for predicting no change", "least_change_taken_as_resolved": "1.45 J/m²"}, "contact potential": {"bar": "missed, with an error in a change of 0.41 eV, against a bar of 0.30 and 0.82 for predicting no change", "least_change_taken_as_resolved": "0.45 eV"}}}, "warnings": ["Nothing tests how far the two crystals would react in time, or whether this interface could be grown. Other faces, endings or oxygen contents can give very different values."], "caution": "Some of these results are doubtful; see the notes after them.", "substrate": {"formula": "TaC", "space_group": "Fm-3m", "lattice_lengths_A": [4.455, 4.455, 4.455], "face": "(100)", "cells_in_the_ending": 1, "outer_planes_before_relaxing": "TaC, TaC at 2.2 Å", "on_the_relaxed_bare_face": "each element's outermost atom lies at a depth of 0.0 Å for C and 0.2 Å for Ta", "bare_work_function_eV": 3.65}, "film": {"formula": "As", "space_group": "R-3m", "lattice_lengths_A": [3.765, 3.765, 10.711], "face": "(0001)", "cells_in_the_ending": 1, "outer_planes_before_relaxing": "As, As at 1.3 Å", "note": "The lattice lengths are the unstrained crystal's, and the bare levels the strained film's.", "bare_work_function_eV": 4.39}, "fit": "5 cells of As(0001) on 6 of TaC(100), with [10-10] along [011], in 59.5 Å² and 112 atoms; the film is strained by +0.4% and −3.4% in the plane and +3.5% along its normal", "values": {"work_of_separation_J_per_m2": 1.0, "shortest_distance_across_A": 2.78, "contact_potential_eV": 0.74}, "standard_errors": {}, "definitions": {"work_of_separation_J_per_m2": "The energy to part the interface into two relaxed slabs, with the film still strained.", "shortest_distance_across_A": "The shortest distance between an atom of the substrate and one of the film.", "contact_potential_eV": "The film's work function less the substrate's, on the bare faces that join."}, "search": ["the learned potential PET-MAD, with D3's dispersion, relaxed 32 placings, and has a work of separation of 0.96 J/m² for this one", "TaC ends, before relaxing and in one cell of its face, in TaC, TaC at 2.2 Å", "As ends, before relaxing and in one cell of its face, in As, As at 1.3 Å"], "other_endings": [], "bonding": "shortest distance across 2.78 Å (As–Ta, the film's atom first); contacts within 1.17 times their covalent radii and 0.7 Å of both atoms' shortest: As–Ta 8.4 per nm² at 2.78–2.92 Å", "structure": {"cell_A": [[-6.301, 0.0, 0.0], [-3.15, -9.451, 0.0], [0.0, 0.0, 40.32]], "symbols": "Ta C Ta C Ta C Ta C Ta C Ta C Ta C Ta C Ta C Ta C Ta C Ta C Ta C Ta C Ta C Ta C Ta C Ta C Ta C Ta C Ta C Ta C Ta C Ta C Ta C Ta C Ta C Ta C Ta C Ta C Ta C Ta C Ta C Ta C Ta C Ta C As As As As As As As As As As As As As As As As As As As As As As As As As As As As As As As As As As As As As As As As", "substrate_atoms": 72, "positions_from_the_learned_potential_A": [[-4.72, -4.72, 6.92], [-6.3, -3.15, 6.7], [-6.3, -6.3, 9.06], [-4.72, -4.73, 8.98], [-4.73, -4.73, 11.23], [-3.15, -6.3, 11.23], [-6.3, -6.3, 13.49], [-4.73, -4.73, 13.44], [-4.73, -4.73, 15.66], [-6.3, -6.29, 15.72], [-6.3, -6.25, 17.85], [-4.73, -4.73, 17.99], [-4.72, -1.57, 6.92], [-9.45, -9.45, 6.7], [-6.3, -3.15, 9.06], [-4.72, -1.57, 8.98], [-4.73, -1.58, 11.23], [-3.15, -3.15, 11.23], [-6.3, -3.16, 13.49], [-4.73, -1.58, 13.43], [-4.69, -1.6, 15.63], [-6.3, -3.14, 15.72], [-6.31, -3.09, 17.83], [-4.72, -1.57, 17.95], [-7.87, -4.72, 6.92], [-3.15, -3.15, 6.7], [-3.15, -6.3, 9.06], [-7.88, -4.73, 8.98], [-1.58, -4.73, 11.23], [-6.3, -6.3, 11.23], [-3.15, -6.3, 13.49], [-1.58, -4.73, 13.44], [-7.87, -4.73, 15.67], [-3.15, -6.31, 15.72], [-3.16, -6.36, 17.83], [-1.58, -4.73, 17.99], [-1.57, -1.57, 6.92], [-6.3, -9.45, 6.7], [-3.15, -3.15, 9.06], [-1.57, -1.57, 8.98], [-1.58, -1.58, 11.23], [-6.3, -3.15, 11.23], [-3.15, -3.16, 13.49], [-1.58, -1.58, 13.43], [-1.61, -1.6, 15.63], [-3.15, -3.17, 15.72], [-3.15, -3.21, 17.84], [-1.58, -1.57, 17.94], [-4.72, -7.87, 6.92], [-6.3, -6.3, 6.7], [-3.15, -0.0, 9.06], [-4.72, -7.88, 8.98], [-4.73, -7.88, 11.23], [-0.0, 0.0, 11.23], [-3.15, -0.0, 13.47], [-4.72, -7.88, 13.43], [-4.76, -7.86, 15.63], [-3.15, -0.0, 15.68], [-3.15, -0.0, 17.81], [-4.73, -7.89, 17.94], [-7.87, -7.87, 6.92], [-3.15, -6.3, 6.7], [-6.3, -0.0, 9.06], [-7.88, -7.88, 8.98], [-7.88, -7.88, 11.23], [-3.15, 0.0, 11.23], [-6.3, -0.0, 13.47], [-7.88, -7.88, 13.43], [-7.84, -7.86, 15.63], [-6.3, -0.0, 15.67], [-6.3, -0.0, 17.72], [-7.87, -7.89, 17.94], [-5.49, -3.79, 33.62], [-6.53, -1.9, 32.3], [-1.17, -0.01, 29.52], [-5.35, -3.79, 28.22], [-6.41, -1.9, 25.82], [-1.13, -0.01, 24.52], [-5.22, -3.88, 21.92], [-6.3, -2.12, 20.53], [-2.34, -5.68, 33.62], [-3.38, -3.79, 32.3], [-4.32, -1.9, 29.52], [-2.2, -5.68, 28.22], [-3.26, -3.79, 25.82], [-4.3, -1.89, 24.5], [-2.07, -5.59, 21.92], [-3.12, -3.69, 20.61], [-5.49, -0.01, 33.62], [-3.38, -7.57, 32.3], [-4.32, -5.68, 29.52], [-5.35, -0.01, 28.22], [-3.26, -7.57, 25.82], [-4.29, -5.69, 24.52], [-5.29, -0.01, 21.61], [-3.15, -7.34, 20.53], [-5.49, -7.57, 33.62], [-6.53, -5.68, 32.3], [-7.47, -3.79, 29.52], [-5.35, -7.57, 28.22], [-6.41, -5.68, 25.82], [-7.44, -3.78, 24.52], [-5.23, -7.6, 21.9], [-6.27, -5.77, 20.61], [-2.34, -1.9, 33.62], [-3.38, -0.01, 32.3], [-7.47, -7.57, 29.52], [-2.2, -1.9, 28.22], [-3.26, -0.01, 25.82], [-7.45, -7.58, 24.5], [-2.08, -1.87, 21.9], [-3.09, -0.0, 20.54]], "relaxed_positions_A": [[-4.72, -4.72, 6.92], [-6.3, -3.15, 6.7], [-6.3, -6.3, 9.06], [-4.72, -4.73, 8.98], [-4.73, -4.73, 11.23], [-3.15, -6.3, 11.23], [-6.29, -6.31, 13.48], [-4.73, -4.73, 13.44], [-4.72, -4.73, 15.67], [-6.31, -6.29, 15.7], [-6.31, -6.27, 17.84], [-4.73, -4.72, 17.95], [-4.72, -1.57, 6.92], [-9.45, -9.45, 6.7], [-6.3, -3.15, 9.06], [-4.72, -1.57, 8.98], [-4.73, -1.58, 11.23], [-3.15, -3.15, 11.23], [-6.3, -3.16, 13.49], [-4.73, -1.57, 13.44], [-4.7, -1.59, 15.66], [-6.31, -3.15, 15.7], [-6.31, -3.1, 17.82], [-4.73, -1.57, 17.93], [-7.87, -4.72, 6.92], [-3.15, -3.15, 6.7], [-3.15, -6.3, 9.06], [-7.88, -4.73, 8.98], [-1.58, -4.73, 11.23], [-6.3, -6.3, 11.23], [-3.16, -6.29, 13.49], [-1.58, -4.73, 13.44], [-7.88, -4.73, 15.67], [-3.15, -6.31, 15.7], [-3.16, -6.35, 17.82], [-1.58, -4.73, 17.95], [-1.57, -1.57, 6.92], [-6.3, -9.45, 6.7], [-3.15, -3.15, 9.06], [-1.57, -1.57, 8.98], [-1.58, -1.58, 11.23], [-6.3, -3.15, 11.23], [-3.15, -3.14, 13.48], [-1.57, -1.58, 13.44], [-1.61, -1.58, 15.66], [-3.15, -3.17, 15.7], [-3.16, -3.19, 17.84], [-1.58, -1.57, 17.93], [-4.72, -7.87, 6.92], [-6.3, -6.3, 6.7], [-3.15, -0.0, 9.06], [-4.72, -7.88, 8.98], [-4.73, -7.88, 11.23], [0.0, 0.0, 11.23], [-3.15, -0.0, 13.48], [-4.72, -7.88, 13.44], [-4.76, -7.86, 15.66], [-3.15, 0.0, 15.68], [-3.14, -0.0, 17.82], [-4.73, -7.88, 17.93], [-7.87, -7.87, 6.92], [-3.15, -6.3, 6.7], [-6.3, -0.0, 9.06], [-7.88, -7.88, 8.98], [-7.88, -7.88, 11.23], [-3.15, 0.0, 11.23], [-6.3, 0.0, 13.49], [-7.88, -7.87, 13.44], [-7.85, -7.88, 15.66], [-6.3, -0.0, 15.69], [-6.3, -0.0, 17.75], [-7.88, -7.88, 17.93], [-5.47, -3.77, 33.5], [-6.5, -1.88, 32.18], [-1.15, 0.01, 29.41], [-5.33, -3.77, 28.1], [-6.39, -1.88, 25.71], [-1.1, 0.02, 24.43], [-5.22, -3.87, 21.95], [-6.29, -2.12, 20.57], [-2.32, -5.66, 33.5], [-3.35, -3.77, 32.18], [-4.3, -1.88, 29.41], [-2.18, -5.66, 28.1], [-3.24, -3.77, 25.71], [-4.27, -1.87, 24.4], [-2.07, -5.59, 21.95], [-3.11, -3.69, 20.66], [-5.47, 0.01, 33.5], [-3.35, -7.55, 32.18], [-4.3, -5.66, 29.41], [-5.33, 0.01, 28.1], [-3.24, -7.55, 25.71], [-4.26, -5.66, 24.42], [-5.3, -0.0, 21.66], [-3.14, -7.34, 20.58], [-5.47, -7.55, 33.5], [-6.5, -5.66, 32.18], [-7.45, -3.77, 29.41], [-5.33, -7.55, 28.1], [-6.39, -5.66, 25.71], [-7.41, -3.76, 24.42], [-5.23, -7.59, 21.93], [-6.26, -5.77, 20.65], [-2.32, -1.88, 33.5], [-3.35, 0.01, 32.18], [-7.45, -7.55, 29.41], [-2.18, -1.88, 28.1], [-3.24, 0.01, 25.71], [-7.42, -7.56, 24.4], [-2.07, -1.86, 21.93], [-3.07, -0.0, 20.6]], "largest_force_eV_per_A": 0.059}, "notes_on_the_results": {"warnings": ["As has few states at its Fermi level, which its faces, strain or doping can therefore move, and it's calculated without spin–orbit coupling."]}, "run_times": ["structure search with the learned potential PET-MAD and D3 (112 atoms): 137 s on 16 vCPUs (AMD EPYC).", "r²SCAN+rVV10 relaxation of a slab in our DFT code, 3 runs (40 to 112 atoms): 24 to 348 s each on 16 vCPUs (AMD EPYC).", "r²SCAN+rVV10 single point of a slab in our DFT code (112 atoms): 346 s on 60 vCPUs (Intel Xeon).", "r²SCAN+rVV10 single point of a slab in our DFT code, 2 runs (40 to 72 atoms): 133 to 192 s each on 16 vCPUs (AMD EPYC, Intel Xeon)."]}